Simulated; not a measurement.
{"formula": "Zr2Br3Cl", "space_group": "Pmn2_1", "property": "effective masses", "method": {"name": "r²SCAN+rVV10 without spin–orbit coupling or phonons, as the bare bands' conductivity masses, averaged over each edge's carriers at 300 K", "program": "The DFT code and BoltzTraP2 26.3.1", "known_error": "In our tests against HSE06 with spin–orbit coupling, r²SCAN's mean masses were 8% off for the electrons of 12 semiconductors and 13% off for the holes of nine, which were mostly too light."}, "notes": ["The layers lie in the ab plane.", "A carrier's mass is the harmonic mean over directions.", "The distance to the next band is the least at one k-point, among the states within 0.1 eV of the edge.", "Coordinates of k are in the reciprocal axes of the conventional cell."], "caution": "The crystal's structure or ground state is in some doubt; see the notes after the results.", "values": {"electron_mass_mₑ": 1.0, "electron_masses_by_direction_mₑ": {"along a": 0.35, "along b": 16, "along c": 19}, "electron_mass_within_layers_mₑ": 0.68, "electron_density_of_states_mass_mₑ": 6.3, "effective_density_of_conduction_states_at_300_K_per_cm3": 4e+20, "conduction_bottom_at": "near k = (0.18, 0, 0)", "distance_to_the_next_conduction_band_eV": 0.0, "hole_mass_mₑ": 1.1, "hole_masses_by_direction_mₑ": {"along b": 0.98, "along a": 1.1, "along c": 1.3}, "hole_mass_within_layers_mₑ": 1.0, "hole_density_of_states_mass_mₑ": 1.7, "effective_density_of_valence_states_at_300_K_per_cm3": 5.5e+19, "valence_top_at": "near k = (0.18, 0, 0)", "distance_to_the_next_valence_band_eV": 0.06}, "structure": {"cell": {"a": 3.441, "b": 6.351, "c": 13.803}, "sites": [["Zr", "2a", 0, 0.0097, 0], ["Zr", "2a", 0, 0.5941, 0.4936], ["Br", "2a", 0, 0.2178, 0.382], ["Br", "2a", 0, 0.2872, 0.8484], ["Br", "2a", 0, 0.8733, 0.6454], ["Cl", "2a", 0, 0.6316, 0.0985]], "relaxed_in": "r²SCAN+rVV10", "starting_structure": "a calculated one, made by putting other elements into a structure from the Materials Project or the Crystallography Open Database and relaxing it with the learned potential PET-OMat"}, "ground_state": {"method": "r²SCAN+rVV10", "program": "dft", "energy_above_hull_meV_per_atom": 23, "magnetic_order": "none"}, "notes_on_the_results": {"notes": ["The remaining notes are on the crystal's structure and ground state.", "At its size, the gap in r²SCAN+rVV10 is typically 20 to 40% too narrow, by our tests, and can be under half the real one."]}, "run_times": {"this_property": ["r²SCAN+rVV10 single point with band energies, 6 runs (12 atoms, 80 k-points): from 9 s (bands at 45 k-points) to 48 s (bands at 320 k-points) on 16 vCPUs (Intel Xeon), summing to 2.4 min.", "r²SCAN+rVV10 single point with band energies (12 atoms, 80 k-points, bands at 2 k-points): 14 s on 4 vCPUs (Intel Xeon).", "BoltzTraP2, band interpolation and Boltzmann transport (12 atoms, 6 bands, 700 irreducible k-points): 14 s on 4 vCPUs (AMD EPYC).", "Together these used 39 vCPU-minutes."]}}